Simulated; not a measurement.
{"formula": "PtInF6", "space_group": "P-1", "property": "relaxed structure and formation energy", "method": {"name": "r²SCAN", "program": "dft", "known_error": "On oxides and halides in our tests, it missed measured formation enthalpies by 0.07 eV per atom and volumes by 1% on average. Its competing phases and elements may have used one too. Put on one zero, their energies agreed within 0.13 meV per atom in nine of ten, but about one magnetic run in fifty ended in another state."}, "notes": ["A learned potential took the relaxation's first steps, and DFT finished it. No distortion of lower symmetry was looked for, except any that an order of spins or orbitals brings, so the crystal may be unstable against one.", "The values with spin–orbit coupling rest on a further run, with no atom moved and the spins started along c. All the others leave it out.", "The hull is built from a list of measured and predicted phases of these elements, in the same method. Most of those were relaxed by a learned potential and then loosely by DFT, which in a few left the potential's cell as it was.", "In our tests the cohesive energies of 22 transition metals missed by 0.4 eV per atom on average, and a compound carries its elements' errors in proportion.", "A label such as F1 counts that element's sites, in the structure's order.", "The formation energy is relative to fcc Pt, tetragonal In and F₂ molecules.", "Our list of phases has no other structure of this formula, so none was compared.", "Its gap is called direct or indirect in the zone of the magnetic cell, which is twice as large as the crystal's primitive cell and folds its bands.", "With spin–orbit coupling a gap in r²SCAN is usually too narrow, so it needn't be nearer the real one than the gap without.", "The magnetic orders were compared without spin–orbit coupling, which is strong on Pt, and can change which is lowest.", "r²SCAN can choose the wrong magnetic order, or give one to a crystal that really has none."], "caution": "Some of these results are doubtful; see the notes after them.", "structure": {"cell": {"a": 5.022, "b": 5.111, "c": 5.601, "alpha": 89.51, "beta": 64.25, "gamma": 62.04}, "sites": [["Pt", "1a", 0, 0, 0], ["In", "1g", 0, 0.5, 0.5], ["F", "2i", 0.1462, 0.0969, 0.2463], ["F", "2i", 0.1668, 0.2333, 0.7544], ["F", "2i", 0.4807, 0.4216, 0.2618]], "relaxed_in": "r²SCAN", "before_relaxation": {"source": "a calculated one from the Alexandria database", "space_group": "P-1", "cell": {"a": 5.211, "b": 5.252, "c": 5.687, "alpha": 89.65, "beta": 63.23, "gamma": 62.08}, "sites": [["Pt", "1a", 0, 0, 0], ["In", "1g", 0, 0.5, 0.5], ["F", "2i", 0.1396, 0.1009, 0.2449], ["F", "2i", 0.1565, 0.2356, 0.7551], ["F", "2i", 0.4811, 0.4103, 0.2614]]}}, "values": {"formation_energy_eV_per_atom": -2.025, "energy_above_hull_meV_per_atom": 71, "cohesive_energy_eV_per_atom": 3.69, "band_gap_eV": 1.38, "gap_is_direct": true, "least_direct_gap_eV": 1.38, "density_g_per_cm3": 6.35, "volume_Å3_per_atom": 13.86, "magnetic_order": "antiferromagnetic", "kind_of_order_is_decided_in_this_method": true, "net_moment_μB_per_formula_unit": 0.0, "formation_energy_with_spin_orbit_eV_per_atom": -2.034, "band_gap_with_spin_orbit_eV": 1.28, "dimensions_of_bonding": 3, "is_polar": false, "nearest_neighbours_Å": {"Pt–F": 1.98, "In–F": 2.02}, "neighbours": {"Pt": "6 F (4 at 1.98 and 2 at 2.25 Å)", "In": "6 F (2 at 2.02 and 4 at 2.13 Å) [InF₆ octahedron]", "F1": "1 Pt at 1.98 Å and 1 In at 2.13 Å (Pt–F–In 136°)", "F2": "1 Pt at 1.98 Å and 1 In at 2.13 Å (Pt–F–In 134°)", "F3": "1 In at 2.02 Å and 1 Pt at 2.25 Å (In–F–Pt 134°)"}, "shortest_distances_of_other_pairs_Å": {"Pt–In": 3.77}, "lowest_mixture_of_other_formulas": [{"formula": "PtInF7", "space_group": "P2_1/c", "share_of_atoms": 0.844, "formation_energy_eV_per_atom": -2.068, "structure_is_by_analogy": true}, {"formula": "InF3", "space_group": "R-3c", "share_of_atoms": 0.125, "formation_energy_eV_per_atom": -2.804, "structure_is_from": "the Materials Project"}, {"formula": "Pt", "share_of_atoms": 0.031}], "energy_above_that_mixture_meV_per_atom": 71}, "notes_on_the_results": {"notes": ["Through its 6 F, Pt shares corners with 6 In. Through its 6 F, In shares corners with 6 Pt.", "Without a U, the gap in r²SCAN of a compound with moments on an open d shell can be several times too narrow."]}, "run_times": {"relaxation_and_ground_state": ["The learned potential PET-MAD, first guess at the structure, which DFT may not use (8 atoms): 20 s on 4 vCPUs (AMD EPYC).", "r²SCAN single point, 12 runs: from 7 s (8 atoms, 80 k-points, light settings) to 17 s (16 atoms, 40 k-points, spin-polarised, light settings) on 4 vCPUs (AMD EPYC), summing to 2.5 min.", "r²SCAN single point, 3 runs (spin-polarised): from 14 s (8 atoms, 384 k-points) to 18 s (16 atoms, 192 k-points) on 16 vCPUs (AMD EPYC), summing to 47 s.", "r²SCAN relaxation (8 atoms, 80 k-points, spin-polarised, 9 steps): 13 s on 16 vCPUs (AMD EPYC).", "r²SCAN single point with band energies, 4 runs (16 atoms, spin-polarised): from 10 s (32 k-points, bands at 13 k-points) to 25 s (192 k-points, bands at 152 k-points) on 16 vCPUs (AMD EPYC), summing to 74 s.", "r²SCAN+SOC single point with band energies, 2 runs (16 atoms, 32 k-points): 57 s (bands at 13 k-points) and 5.5 min (with a search for the band edges over many further k-points) on 16 vCPUs (AMD EPYC).", "Together these used 2.5 vCPU-hours."]}}